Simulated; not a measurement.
{"formula": "CsCuNiF5", "space_group": "Imma", "property": "effective masses", "method": {"name": "r²SCAN+U without spin–orbit coupling or phonons, as the bare bands' conductivity masses, averaged over each edge's carriers at 300 K", "program": "The DFT code and BoltzTraP2 26.3.1"}, "notes": ["A carrier's mass is the harmonic mean over directions.", "The distance to the next band is the least at one k-point, among the states within 0.1 eV of the edge.", "A density-of-states mass is that of one band with both spins which would hold as many carriers.", "The moments are held in their order, which a real crystal may have lost at 300 K. Another order, even of nearly the same energy, can halve or double a heavy mass.", "These masses can depend strongly on the U, and with the same U two codes differed by a quarter in one of our tests. Real carriers in such a crystal may hop as small polarons, which are left out.", "Coordinates of k are in the reciprocal axes of the conventional cell.", "The remaining notes are on the crystal's structure and ground state.", "r²SCAN+U can choose the wrong magnetic order, or give one to a crystal that really has none."], "caution": "Some of these results are doubtful; see the notes after them.", "structure": {"cell": {"a": 6.419, "b": 7.439, "c": 10.349}, "sites": [["Cs", "4e", 0, 0.25, 0.6202], ["Cu", "4c", 0.25, 0.25, 0.25], ["Ni", "4a", 0, 0, 0], ["F", "4e", 0, 0.25, 0.9248], ["F", "16j", 0.2255, 0.0723, 0.1238]], "relaxed_in": "r²SCAN+U (U = 2.4 eV on Ni)", "starting_structure": "a guess, made by putting other elements into another crystal's structure, and relaxing or resizing it with learned potentials"}, "values": {"electron_mass_mₑ": 2.7, "electron_masses_by_direction_mₑ": {"along c": 1.7, "along b": 2.3, "along a": 11}, "electron_density_of_states_mass_mₑ": 1.8, "effective_density_of_conduction_states_at_300_K_per_cm3": 6.1e+19, "conduction_bottom_at": "zone-boundary point k = (0, 0, 1)", "distance_to_the_next_conduction_band_of_its_spin_eV": 0.15, "distance_to_the_conduction_bottom_of_the_other_spin_eV": 2.45, "hole_mass_mₑ": 8.7, "hole_masses_by_direction_mₑ": {"along b": 5.0, "along a": 10, "along c": 23}, "hole_density_of_states_mass_mₑ": 5.3, "effective_density_of_valence_states_at_300_K_per_cm3": 3.1e+20, "valence_top_at": "Γ", "distance_to_the_next_valence_band_of_its_spin_eV": 0.03, "distance_to_the_valence_top_of_the_other_spin_eV": 0.05}, "ground_state": {"method": "r²SCAN+U", "program": "dft", "energy_above_hull_meV_per_atom": 0, "magnetic_order": "ferrimagnetic"}, "notes_on_the_results": {"notes": ["The gap of these bands, 2.05 eV, is well under HSE06's, 4.05, but HSE06 can overstate the gaps of such compounds, so either may be the nearer.", "The remaining notes are on the crystal's structure and ground state.", "The crystal has moments on Cu, which has no U, and in our tests on such compounds the gap in r²SCAN+U was typically a third of HSE06's."], "on_the_method": {"known_error": "We have no test on magnets or on bands as narrow as its holes', whose masses depend strongly on the functional and the U, and whose real carriers often hop as small polarons."}}, "run_times": {"this_property": ["r²SCAN+U single point with band energies, 5 runs (16 atoms, 144 k-points, spin-polarised): from 26 s (bands at 48 k-points) to 78 s (bands at 285 k-points) on 16 vCPUs (Intel Xeon), summing to 4.8 min.", "BoltzTraP2, band interpolation and Boltzmann transport (16 atoms, 12 bands, 339 irreducible k-points): 10 s on 4 vCPUs (AMD EPYC).", "Together these used 78 vCPU-minutes."]}}